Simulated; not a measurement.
{"subject": "A step of wet etching: the Si–N bond of Si(NHSiH₃)(OH)₂–NHSiH₃, attacked in water by water, helped by NH₃, with 3 further water molecules", "context": "The cluster is a free molecule that stands for one site of silicon nitride, with no lattice to hold it. The etchant is met in ammonia and the SC-1 clean. Clusters and etchants are crossed systematically, so this needn't be a workable etch, and one step's rate isn't a film's etch rate.", "cluster_smiles": "O[Si:1](O)(N[SiH3])[NH:2][SiH3]", "etchant_smiles": "[OH2:3].N", "numbered_atoms": "1 is the centre, 2 leaves it, and 3 or an atom like it attacks. Protons on N, O, S and halogens are free to move, so the names are of the starting forms.", "total_charge": 0, "method": {"search": "A learned potential (OrbMol-v2), with a correction for the solvent that we fitted to DFT, searched at random for the complexes, intermediates and saddles, with protons passing directly or by way of the other molecules. It kept only paths on which the named etchant breaks the named bond, though a water may bind the centre too, and which leave the cluster's other bonds whole. So an attack by another of the molecules, on another bond or on a capping group may be faster. Most of that search ran on a quicker network that we taught to copy the potential, which then refined the lowest. All structures are closed shells, so no path by way of radicals, or of the solid's own electrons and holes, was searched.", "structures_and_vibrations": "B3LYP-D4 in PySCF, in a C-PCM continuum of water with SMD's radii (but at least 2 Å for metals), then converged the lowest candidates, followed each saddle downhill to both its ends by relaxations in short steps, and gave the vibrations, by differences of its forces. Its basis is def2-SVP on H to F, and def2-TZVP on heavier atoms without the main groups' f functions, with diffuse functions on N, chalcogens and halogens. Every structure, vibration and energy here is from DFT or beyond. ", "energies": "Final energies are single points by PySCF, in the def2-TZVPD basis with density fitting, in SMD's continuum of water at 25 °C, with SMD18's radii for Br and I and at least 2 Å for each metal. Elements past Kr have def2's scalar-relativistic core potentials, and there is no other relativity, no spin–orbit coupling and no counterpoise correction. The second continuum is C-PCM, with 1.2 times the van der Waals radii (1.32 Å for H, and at least 2.4 Å for metals) and no surface tensions. The values in a vacuum are on the same structures. There most ions with two or more negative charges don't bind their last electrons, which only the basis holds in. CCSD(T) is a composite estimate of its basis limit in a vacuum, with ωB97M-V's solvation energy added: Hartree–Fock in quadruple zeta, MP2's correlation extrapolated from triple and quadruple zeta (both by PySCF), and Psi4's DLPNO-CCSD(T) less its local MP2 in triple zeta, with its normal cut-offs, but for a tight one on pairs and looser ones on triples. The bases are jun-cc-pV(n+d)Z for H, B to F and Al to Cl, cc-pwCVnZ for the d block, and aug-cc-pwCVnZ less its highest diffuse shell for the heavier p block, with core potentials from Cu on. The d block's outer cores and the heavier p block's d shells are correlated, and other cores are frozen. On 14 small reactions of ours, the local approximation was 0.014 eV (0.6% of their mean size) from canonical CCSD(T) on average, and at most 0.04 eV (3%), and bound every complex a little too weakly.", "charges_and_bond_orders": "Charges, Wiberg's bond orders (both in intrinsic atomic orbitals) and frontier levels are ωB97M-V's in SMD. Atoms are numbered by their lines in that point's own structure, and angles are in degrees.", "free_energies": "A free energy adds to each method's energy the zero-point and thermal terms of a rigid rotor and harmonic oscillator, with Grimme's free-rotor entropy for soft modes, at 1 mol/L. Each state is the lowest arrangement that was found for it, with no symmetry number or entropy of conformers, so values are for one bond. Changes of conformer and of hydrogen bonds, the moves of protons away from an intermediate's centre or within the reactants' and products' complexes, and a metal's uptake of water are all taken to be fast.", "barriers_and_rates": "The barrier is the largest rise in free energy along the path, from the separate reactants, their complex, or any intermediate that is reached before that rise's top. B3LYP-D4, with estimated thermal terms, judges which minima off the path are so reached. But where such a minimum seemed deep enough to raise the barrier, and its way in lay within about 30 kJ/mol of that top, ωB97M-V at 25 °C settles it for all methods. Every method's barrier is along the path that is lowest by ωB97M-V, which needn't be its own lowest. Rates are Eyring's, with no tunnelling or recrossing. The continuum is that of pure water at 25 °C at every temperature, which is a rough stand-in for a hot or concentrated bath, and its own entropy is counted in the energy. Bringing molecules together costs a gas's entropy here, so a barrier from the separate reactants probably grows too fast with temperature, by roughly 15 kJ/mol in 100 K, and these rates give no reliable activation energy."}, "known_errors": "These calculations missed their check against measurements, in every method. On 31 measured rates of molecules in water, ωB97M-V's barriers are 13 kJ/mol (17%) off on average, which is over a hundredfold in rate. It orders 49 of 53 clearly different pairs of molecules' rates rightly, but its differences are about as far off as the measured ones are large. Against 19 etch rates of Si, Ge and their compounds, each taken as one site's barrier, it's 27 kJ/mol (30%) off, and orders only 16 of 21 clear pairs rightly, so it doesn't predict selectivities. Its 22 activation energies are 30 kJ/mol (51%) too low on average. No molecule tested an oxidation, fluoride's attack on Si, or any bond of Si or Ge but Si–O, and nothing tested HfO₂, ZrO₂, a low-k film or any III–V compound but AlN. For Si–N bonds, ωB97M-V's barriers are 38 kJ/mol (40%) too low on average against six etch rates of silicon nitride, and they wrongly make it faster than silica in dilute HF. Water's own path also runs in such a bath, so a barrier above water's doesn't mean that this etchant slows the step. In our own tests, three new searches in place of the one, with an earlier and less thorough way of following them up, moved 102 barriers by 4 kJ/mol (6%) on average, 13 of them by over 10, and by at most 26. Converging and vibrating the structures again in a triple-zeta basis on every atom moved 21 smaller cases' barriers by 1.2 kJ/mol (1.4%) on average, and by at most 4. The forces leave out the grid's response. Adding it, on a finer grid, moved 34 structures' free energies by 0.3 kJ/mol on average (0.4% of a typical barrier), and by at most 3.", "separate_reactants": {"about": "The zero of every level is the cluster alone at 1 mol/L, and the etchant together with its waters at 1 mol/L, each in the continuum.", "cluster": {"centre": "Si2", "centre's_charge": 1.86, "centre's_neighbours": [{"atoms": "Si2–N6", "group": "NH(Si), which leaves", "length_ang": 1.708, "bond_order": 0.78, "charge": -1.21, "hydrogen_bonds_accepted": 0}, {"atoms": "Si2–O1", "group": "OH", "length_ang": 1.65, "bond_order": 0.75, "charge": -0.91, "hydrogen_bonds_accepted": 0, "angle_from_the_leaving_atom": 104}, {"atoms": "Si2–O3", "group": "OH", "length_ang": 1.652, "bond_order": 0.73, "charge": -0.91, "hydrogen_bonds_accepted": 0, "angle_from_the_leaving_atom": 115}, {"atoms": "Si2–N4", "group": "NH(Si)", "length_ang": 1.708, "bond_order": 0.77, "charge": -1.21, "hydrogen_bonds_accepted": 0, "angle_from_the_leaving_atom": 110}], "highest_filled_eV": -9.76, "lowest_empty_eV": 0.717}, "etchant_with_its_waters": {"molecules": "NH₃ + 4 H₂O", "highest_filled_eV": -10.638, "imaginary_modes_counted_as_real_per_cm": ["34i"]}}, "mechanism": "associative: the centre takes a new group, and the bond breaks afterwards", "lowest_path_found": [{"point": "the reactants' complex", "molecules": "Si₃H₉N₂O₂⁻ + NH₄⁺ + 4 H₂O", "free_energy_at_25_C_kJ_per_mol": {"ωB97M-V": 21.5, "PBE0-D3(BJ)": 10.2, "r²SCAN-D4": 7.6, "LC-ωPBE-D3(BJ)": 16.8, "ωB97M-V in C-PCM": 26.7}, "energy_without_thermal_terms_by_ωB97M-V_kJ_per_mol": -47.8, "centre": "Si2", "centre's_charge": 1.8, "centre's_neighbours": [{"atoms": "Si2–N6", "group": "NH(Si), which leaves", "length_ang": 1.729, "bond_order": 0.74, "charge": -1.2, "hydrogen_bonds_accepted": 0}, {"atoms": "Si2–O1", "group": "O", "length_ang": 1.609, "bond_order": 0.86, "charge": -1.03, "hydrogen_bonds_accepted": 3, "angle_from_the_leaving_atom": 115}, {"atoms": "Si2–O3", "group": "OH", "length_ang": 1.658, "bond_order": 0.74, "charge": -0.94, "hydrogen_bonds_accepted": 0, "angle_from_the_leaving_atom": 104}, {"atoms": "Si2–N4", "group": "NH(Si)", "length_ang": 1.731, "bond_order": 0.72, "charge": -1.2, "hydrogen_bonds_accepted": 0, "angle_from_the_leaving_atom": 106}]}, {"point": "saddle 1", "what": "Between the two ends of its descents, Si2–O8 forms and H24 moves from O8 to N9.", "unstable_mode_per_cm": "699i", "that_mode_mostly_changes": ["N9–H24", "O8–H24"], "free_energy_at_25_C_kJ_per_mol": {"ωB97M-V": 54.8, "PBE0-D3(BJ)": 51.6, "r²SCAN-D4": 42.7, "LC-ωPBE-D3(BJ)": 50.7, "ωB97M-V in C-PCM": 62.2}, "energy_without_thermal_terms_by_ωB97M-V_kJ_per_mol": -10.6, "centre": "Si2", "centre's_charge": 1.77, "centre's_neighbours": [{"atoms": "Si2–N6", "group": "NH(Si), which leaves", "length_ang": 1.737, "bond_order": 0.74, "charge": -1.18, "hydrogen_bonds_accepted": 0}, {"atoms": "Si2–O1", "group": "OH", "length_ang": 1.692, "bond_order": 0.69, "charge": -0.92, "hydrogen_bonds_accepted": 0, "angle_from_the_leaving_atom": 121}, {"atoms": "Si2–O3", "group": "OH", "length_ang": 1.745, "bond_order": 0.56, "charge": -0.91, "hydrogen_bonds_accepted": 0, "angle_from_the_leaving_atom": 91}, {"atoms": "Si2–N4", "group": "NH(Si)", "length_ang": 1.762, "bond_order": 0.69, "charge": -1.16, "hydrogen_bonds_accepted": 1, "angle_from_the_leaving_atom": 121}, {"atoms": "Si2–O8", "group": "OH₂", "length_ang": 1.932, "bond_order": 0.41, "charge": -0.76, "hydrogen_bonds_accepted": 1, "angle_from_the_leaving_atom": 87}], "other_changing_bonds": [{"atoms": "O8–H24", "length_ang": 1.173, "bond_order": 0.46}, {"atoms": "N9–H24", "length_ang": 1.337, "bond_order": 0.4}]}, {"point": "intermediate 1", "what": "an adduct", "molecules": "Si₃H₁₁N₂O₃⁻ + NH₄⁺ + 3 H₂O", "free_energy_at_25_C_kJ_per_mol": {"ωB97M-V": 53.4, "PBE0-D3(BJ)": 51.4, "r²SCAN-D4": 45.2, "LC-ωPBE-D3(BJ)": 52.2, "ωB97M-V in C-PCM": 56.8}, "energy_without_thermal_terms_by_ωB97M-V_kJ_per_mol": -33.2, "centre": "Si2", "centre's_charge": 1.77, "centre's_neighbours": [{"atoms": "Si2–N6", "group": "NH(Si), which leaves", "length_ang": 1.774, "bond_order": 0.68, "charge": -1.17, "hydrogen_bonds_accepted": 1}, {"atoms": "Si2–O1", "group": "OH", "length_ang": 1.814, "bond_order": 0.51, "charge": -0.88, "hydrogen_bonds_accepted": 1, "angle_from_the_leaving_atom": 86}, {"atoms": "Si2–O3", "group": "OH", "length_ang": 1.699, "bond_order": 0.68, "charge": -0.92, "hydrogen_bonds_accepted": 0, "angle_from_the_leaving_atom": 119}, {"atoms": "Si2–N4", "group": "NH(Si)", "length_ang": 1.752, "bond_order": 0.73, "charge": -1.18, "hydrogen_bonds_accepted": 0, "angle_from_the_leaving_atom": 122}, {"atoms": "Si2–O12", "group": "OH", "length_ang": 1.796, "bond_order": 0.51, "charge": -0.88, "hydrogen_bonds_accepted": 1, "angle_from_the_leaving_atom": 92}]}, {"point": "saddle 2", "what": "Between the two ends of its descents, H26 moves from N9 to N6.", "unstable_mode_per_cm": "1119i", "that_mode_mostly_changes": ["N6–H26", "N9–H26"], "free_energy_at_25_C_kJ_per_mol": {"ωB97M-V": 68.5, "PBE0-D3(BJ)": 60.4, "r²SCAN-D4": 50.2, "LC-ωPBE-D3(BJ)": 64.9, "ωB97M-V in C-PCM": 73.4}, "energy_without_thermal_terms_by_ωB97M-V_kJ_per_mol": -13.0, "centre": "Si2", "centre's_charge": 1.78, "centre's_neighbours": [{"atoms": "Si2–N6", "group": "NH(Si), which leaves", "length_ang": 1.924, "bond_order": 0.51, "charge": -1.07, "hydrogen_bonds_accepted": 1}, {"atoms": "Si2–O1", "group": "OH", "length_ang": 1.703, "bond_order": 0.65, "charge": -0.87, "hydrogen_bonds_accepted": 1, "angle_from_the_leaving_atom": 86}, {"atoms": "Si2–O3", "group": "OH", "length_ang": 1.704, "bond_order": 0.66, "charge": -0.88, "hydrogen_bonds_accepted": 1, "angle_from_the_leaving_atom": 91}, {"atoms": "Si2–N4", "group": "NH(Si)", "length_ang": 1.742, "bond_order": 0.75, "charge": -1.18, "hydrogen_bonds_accepted": 0, "angle_from_the_leaving_atom": 93}, {"atoms": "Si2–O8", "group": "OH", "length_ang": 1.78, "bond_order": 0.54, "charge": -0.88, "hydrogen_bonds_accepted": 1, "angle_from_the_leaving_atom": 174}], "other_changing_bonds": [{"atoms": "N6–H26", "length_ang": 1.341, "bond_order": 0.4}, {"atoms": "N9–H26", "length_ang": 1.274, "bond_order": 0.47}]}, {"point": "intermediate 2", "what": "an adduct", "molecules": "Si₃H₁₂N₂O₃ + NH₃ + 3 H₂O", "free_energy_at_25_C_kJ_per_mol": {"ωB97M-V": 32.8, "PBE0-D3(BJ)": 37.0, "r²SCAN-D4": 27.8, "LC-ωPBE-D3(BJ)": 35.3, "ωB97M-V in C-PCM": 38.4}, "energy_without_thermal_terms_by_ωB97M-V_kJ_per_mol": -47.5, "centre": "Si2", "centre's_charge": 1.8, "centre's_neighbours": [{"atoms": "Si2–N6", "group": "NH₂(Si), which leaves", "length_ang": 2.173, "bond_order": 0.31, "charge": -0.94, "hydrogen_bonds_accepted": 0}, {"atoms": "Si2–O1", "group": "OH", "length_ang": 1.674, "bond_order": 0.68, "charge": -0.87, "hydrogen_bonds_accepted": 2, "angle_from_the_leaving_atom": 87}, {"atoms": "Si2–O3", "group": "OH", "length_ang": 1.681, "bond_order": 0.69, "charge": -0.9, "hydrogen_bonds_accepted": 0, "angle_from_the_leaving_atom": 80}, {"atoms": "Si2–N4", "group": "NH(Si)", "length_ang": 1.73, "bond_order": 0.76, "charge": -1.18, "hydrogen_bonds_accepted": 0, "angle_from_the_leaving_atom": 86}, {"atoms": "Si2–O12", "group": "OH", "length_ang": 1.709, "bond_order": 0.63, "charge": -0.94, "hydrogen_bonds_accepted": 0, "angle_from_the_leaving_atom": 175}]}, {"point": "saddle 3", "what": "Between the two ends of its descents, Si2–N6 breaks.", "unstable_mode_per_cm": "112i", "that_mode_mostly_changes": ["Si2–N6"], "free_energy_at_25_C_kJ_per_mol": {"ωB97M-V": 32.8, "PBE0-D3(BJ)": 37.8, "r²SCAN-D4": 27.9, "LC-ωPBE-D3(BJ)": 37.1, "ωB97M-V in C-PCM": 37.6}, "energy_without_thermal_terms_by_ωB97M-V_kJ_per_mol": -45.3, "note": "By ωB97M-V, with the thermal terms, it lies under a neighbouring minimum, and so is no barrier from that side.", "centre": "Si2", "centre's_charge": 1.82, "centre's_neighbours": [{"atoms": "Si2–N6", "group": "NH₂(Si), which leaves", "length_ang": 2.372, "bond_order": 0.22, "charge": -0.97, "hydrogen_bonds_accepted": 0}, {"atoms": "Si2–O1", "group": "OH", "length_ang": 1.661, "bond_order": 0.7, "charge": -0.88, "hydrogen_bonds_accepted": 2, "angle_from_the_leaving_atom": 85}, {"atoms": "Si2–O3", "group": "OH", "length_ang": 1.671, "bond_order": 0.7, "charge": -0.9, "hydrogen_bonds_accepted": 0, "angle_from_the_leaving_atom": 77}, {"atoms": "Si2–N4", "group": "NH(Si)", "length_ang": 1.723, "bond_order": 0.76, "charge": -1.19, "hydrogen_bonds_accepted": 0, "angle_from_the_leaving_atom": 84}, {"atoms": "Si2–O12", "group": "OH", "length_ang": 1.688, "bond_order": 0.67, "charge": -0.94, "hydrogen_bonds_accepted": 0, "angle_from_the_leaving_atom": 175}]}, {"point": "the products' complex", "molecules": "Si₂H₆NO₃⁻ + SiH₅N + NH₄⁺ + 3 H₂O", "free_energy_at_25_C_kJ_per_mol": {"ωB97M-V": -9.5, "PBE0-D3(BJ)": -18.4, "r²SCAN-D4": -23.8, "LC-ωPBE-D3(BJ)": -12.9, "ωB97M-V in C-PCM": -2.4}, "energy_without_thermal_terms_by_ωB97M-V_kJ_per_mol": -73.6, "centre": "Si2", "centre's_charge": 1.84, "centre's_neighbours": [{"atoms": "Si2–N6", "group": "NH₂(Si), which leaves", "length_ang": 3.752, "bond_order": 0, "charge": -1.01, "hydrogen_bonds_accepted": 1}, {"atoms": "Si2–O1", "group": "OH", "length_ang": 1.652, "bond_order": 0.72, "charge": -0.95, "hydrogen_bonds_accepted": 0}, {"atoms": "Si2–O3", "group": "OH", "length_ang": 1.668, "bond_order": 0.7, "charge": -0.93, "hydrogen_bonds_accepted": 0}, {"atoms": "Si2–N4", "group": "NH(Si)", "length_ang": 1.727, "bond_order": 0.72, "charge": -1.21, "hydrogen_bonds_accepted": 0}, {"atoms": "Si2–O12", "group": "O", "length_ang": 1.599, "bond_order": 0.9, "charge": -1.03, "hydrogen_bonds_accepted": 3}]}], "barrier": {"at_25_C_kJ_per_mol": {"ωB97M-V": 68.5, "PBE0-D3(BJ)": 60.4, "r²SCAN-D4": 50.2, "LC-ωPBE-D3(BJ)": 64.9, "ωB97M-V in C-PCM": 73.4}, "range_over_the_methods_kJ_per_mol": 23.2, "that_range_as_percent_of_ωB97M-V's_barrier": 34, "by_ωB97M-V_it_runs": "from the separate reactants to saddle 2", "its_parts_by_ωB97M-V_kJ_per_mol": {"energy_in_a_vacuum": -14.5, "the_continuum": 1.5, "zero_point_energy": 15.0, "thermal_enthalpy": -8.8, "minus_T_times_entropy": 75.3}, "the_same_rise_by_the_structures'_B3LYP-D4_kJ_per_mol": 79.0}, "rates": [{"celsius": 25, "barrier_by_ωB97M-V_kJ_per_mol": 68.5, "log10_of_the_rate_per_second_with_1_mol_per_L_of_etchant": {"ωB97M-V": 0.8, "PBE0-D3(BJ)": 2.2, "r²SCAN-D4": 4.0, "LC-ωPBE-D3(BJ)": 1.4, "ωB97M-V in C-PCM": -0.1}, "log10_of_the_dilute_rate_constant_from_the_separate_reactants_by_ωB97M-V_L_per_mol_s": 0.8}, {"celsius": 80, "barrier_by_ωB97M-V_kJ_per_mol": 81.9, "log10_of_the_rate_per_second_with_1_mol_per_L_of_etchant": {"ωB97M-V": 0.7, "PBE0-D3(BJ)": 1.9, "r²SCAN-D4": 3.5, "LC-ωPBE-D3(BJ)": 1.3, "ωB97M-V in C-PCM": 0.0}}], "net_reaction": {"about": "That bond's reaction with the neutral reagent, between separate molecules in the continuum with no explicit water, each at 1 mol/L but for water, which is pure. Against eight measured equilibria, ωB97M-V's net reactions are 28 kJ/mol (109%) too favourable for the four in which HF replaces a borate's OH, and 6 (47%) off on average for the rest.", "smiles": "O + O[Si](O)(N[SiH3])N[SiH3] >> N[SiH3] + O[Si](O)(O)N[SiH3]", "free_energy_at_25_C_kJ_per_mol": {"ωB97M-V": -35.9, "PBE0-D3(BJ)": -32.6, "r²SCAN-D4": -39.0, "LC-ωPBE-D3(BJ)": -30.7, "CCSD(T)": -35.3, "ωB97M-V in C-PCM": -40.0}, "energy_without_thermal_terms_by_ωB97M-V_kJ_per_mol": -22.2}, "other_saddles_or_held_points": {"about": "These are the structures' own B3LYP-D4 energies, with no thermal terms, above the reactants' complex. None is on the paths above.", "list": [{"between": ["intermediate 1", "an adduct"], "is_a_saddle": true, "energy_kJ_per_mol": 49.4, "changing_bonds_ang": ["O–H 1.19", "N–H 1.32"]}, {"between": ["the reactants' complex", "an adduct"], "is_a_saddle": true, "energy_kJ_per_mol": 51.9, "changing_bonds_ang": ["Si–O 2.32"]}, {"between": ["intermediate 1", "an adduct"], "is_a_saddle": true, "energy_kJ_per_mol": 70.3, "changing_bonds_ang": ["N–H 1.23", "N–H 1.07", "O–H 1.31"]}, {"between": ["the reactants' complex", "the products' complex"], "is_a_saddle": true, "energy_kJ_per_mol": 80.1, "changing_bonds_ang": ["Si–N 1.92", "Si–O 2.29", "O–H 1.02"]}]}, "starts_in_the_search": 10454, "series": ["Si(OH)–NHSiH₃, with OH or NHSiH₃ on the centre, in which what changes is the number of NHSiH₃ groups on the centre", "Si(NHSiH₃)(OH)₂–NHSiH₃ with each etchant"], "structures_ang": {"the separate cluster": ["O 1.106 1.674 -1.715", "Si 0.167 0.816 -0.665", "O -0.962 1.800 0.033", "N 0.983 0.200 0.704", "Si 0.586 0.372 2.384", "N -0.464 -0.460 -1.607", "Si -0.858 -2.058 -1.063", "H 1.444 2.533 -1.421", "H -1.684 2.144 -0.513", "H 1.817 -0.357 0.514", "H -0.804 -0.066 2.664", "H 0.715 1.774 2.861", "H 1.528 -0.479 3.150", "H -0.614 -0.278 -2.601", "H -1.700 -2.701 -2.101", "H 0.344 -2.906 -0.843", "H -1.604 -2.008 0.219"], "the reactants' complex": ["O 0.472 0.185 0.043", "Si -0.484 -0.963 0.641", "O -0.230 -1.177 2.266", "N -0.191 -2.402 -0.277", "Si 0.857 -2.585 -1.634", "N -2.181 -0.655 0.516", "Si -3.220 -1.138 -0.772", "O 3.047 0.051 0.529", "N 0.399 2.599 1.166", "O 2.430 -0.963 2.985", "O -1.013 3.749 -1.036", "O -0.266 1.397 -2.183", "H 2.071 0.087 0.279", "H 0.706 -1.105 2.570", "H -0.680 -3.248 0.016", "H 2.286 -2.326 -1.309", "H 0.503 -1.674 -2.754", "H 0.741 -3.986 -2.115", "H -2.600 -0.055 1.227", "H -4.516 -0.429 -0.615", "H -3.494 -2.601 -0.787", "H -2.654 -0.798 -2.106", "H 3.428 -0.631 -0.045", "H -0.116 2.601 2.052", "H -0.095 3.194 0.469", "H 0.449 1.598 0.766", "H 1.342 2.965 1.330", "H 2.765 -0.582 2.132", "H 2.595 -0.277 3.649", "H -0.783 2.929 -1.548", "H -0.595 4.477 -1.521", "H -0.982 0.874 -2.575", "H 0.009 0.887 -1.359"], "saddle 1": ["O -1.216 -1.656 0.315", "Si 0.190 -0.715 0.288", "O 1.202 -2.122 0.490", "N 0.869 -0.343 -1.295", "Si 2.374 -1.025 -1.825", "N 0.831 -0.001 1.736", "Si 1.866 -0.779 2.870", "O -0.906 0.866 0.117", "N -2.341 1.382 2.112", "O -1.158 -1.303 -3.082", "O -2.587 0.792 -2.034", "O 0.682 3.139 -0.115", "H -2.046 -1.174 0.204", "H 0.787 -2.959 0.246", "H 0.699 0.600 -1.646", "H 2.760 -0.278 -3.056", "H 2.253 -2.454 -2.201", "H 3.500 -0.884 -0.866", "H 0.595 0.965 1.951", "H 3.217 -1.121 2.353", "H 1.292 -2.016 3.464", "H 2.068 0.186 3.989", "H -1.499 0.886 -0.678", "H -1.584 1.109 1.043", "H -3.233 1.805 1.845", "H -1.869 2.032 2.747", "H -2.549 0.531 2.642", "H -0.397 -1.058 -2.495", "H -0.828 -1.184 -3.985", "H -2.151 0.058 -2.536", "H -2.523 1.567 -2.612", "H 0.121 2.332 -0.038", "H 1.582 2.820 0.051"], "intermediate 1": ["O -0.964 -1.658 0.760", "Si 0.253 -0.862 -0.323", "O -0.968 -0.037 -1.170", "N 0.830 -2.402 -0.927", "Si 1.877 -2.658 -2.267", "N 0.911 -0.125 1.150", "Si 0.865 -0.901 2.699", "O -1.292 3.415 -0.960", "N -1.173 1.961 1.460", "O 0.949 2.495 -2.194", "O -3.000 -0.203 1.710", "O 1.413 0.019 -1.374", "H -1.319 -2.494 0.430", "H -1.849 -0.275 -0.856", "H 0.468 -3.250 -0.494", "H 3.257 -2.133 -2.074", "H 1.999 -4.132 -2.454", "H 1.378 -2.096 -3.551", "H 1.729 0.468 1.013", "H 1.144 -2.360 2.673", "H 1.937 -0.269 3.521", "H -0.411 -0.684 3.427", "H -1.183 4.373 -0.866", "H -1.999 1.333 1.563", "H -1.256 2.543 0.594", "H -1.086 2.565 2.282", "H -0.336 1.338 1.379", "H 0.854 2.447 -3.156", "H -0.480 3.107 -1.442", "H -3.712 -0.260 1.057", "H -2.274 -0.794 1.358", "H 1.109 1.550 -1.897", "H 2.330 -0.021 -1.071"], "saddle 2": ["O -0.355 -0.405 1.167", "Si 0.696 0.348 0.059", "O 0.072 0.969 -1.401", "N 2.403 0.492 0.378", "Si 3.173 1.666 1.378", "N 0.890 -1.401 -0.718", "Si 1.147 -2.759 0.370", "O 0.359 1.909 0.845", "N -1.293 -1.993 -2.032", "O -2.966 -0.819 0.143", "O -2.638 1.662 -1.158", "O -2.156 2.721 1.393", "H -0.621 0.173 1.897", "H 0.190 0.422 -2.189", "H -2.546 2.130 2.054", "H 3.060 3.059 0.869", "H 4.623 1.324 1.409", "H 2.691 1.672 2.785", "H 1.615 -1.387 -1.443", "H 1.941 -3.791 -0.350", "H 1.881 -2.396 1.605", "H -0.161 -3.354 0.732", "H 0.616 2.670 0.306", "H -3.008 0.032 -0.349", "H -2.080 -1.727 -1.422", "H -0.216 -1.707 -1.412", "H -1.358 -2.992 -2.243", "H -1.373 -1.476 -2.912", "H -2.082 -0.774 0.569", "H -2.603 2.129 -0.293", "H -1.693 1.450 -1.333", "H 3.019 -0.239 0.030", "H -1.225 2.392 1.267"], "intermediate 2": ["O -0.125 -0.238 -0.632", "Si -0.014 -0.237 1.038", "O 0.439 -1.664 1.803", "N 0.128 1.281 1.854", "Si -1.209 2.138 2.533", "N 2.142 -0.143 0.778", "Si 2.906 -1.661 0.226", "O -3.598 -0.101 -0.796", "N 1.812 0.151 -2.475", "O -1.706 1.819 -1.626", "O -1.801 -1.978 -1.907", "O -1.685 -0.422 1.343", "H 0.670 -0.106 -1.245", "H -0.328 -2.181 2.091", "H 1.028 1.749 1.933", "H -0.661 3.418 3.063", "H -2.265 2.485 1.546", "H -1.866 1.440 3.669", "H 2.375 0.651 0.174", "H 4.102 -1.320 -0.583", "H 1.968 -2.435 -0.608", "H 3.320 -2.424 1.421", "H -3.148 -0.850 -1.245", "H -3.113 0.683 -1.132", "H 2.163 -0.706 -2.909", "H 2.509 0.102 1.703", "H 2.631 0.729 -2.267", "H -1.646 2.558 -1.002", "H -1.091 1.138 -1.266", "H -1.138 -1.417 -1.435", "H -1.766 -2.837 -1.461", "H 1.290 0.647 -3.201", "H -2.321 -0.265 0.617"], "saddle 3": ["O -0.140 -0.272 -0.619", "Si -0.107 -0.263 1.041", "O 0.428 -1.654 1.799", "N 0.092 1.255 1.831", "Si -1.205 2.160 2.530", "N 2.246 -0.131 0.776", "Si 2.985 -1.648 0.247", "O -3.608 -0.091 -0.776", "N 1.777 0.163 -2.448", "O -1.710 1.811 -1.633", "O -1.844 -1.952 -1.955", "O -1.757 -0.462 1.341", "H 0.666 -0.121 -1.220", "H -0.306 -2.212 2.096", "H 1.006 1.697 1.880", "H -0.612 3.429 3.033", "H -2.270 2.515 1.556", "H -1.857 1.483 3.680", "H 2.466 0.665 0.173", "H 4.205 -1.365 -0.553", "H 2.050 -2.419 -0.597", "H 3.363 -2.422 1.448", "H -3.176 -0.834 -1.250", "H -3.129 0.695 -1.116", "H 2.163 -0.686 -2.870", "H 2.572 0.122 1.713", "H 2.571 0.773 -2.241", "H -1.627 2.553 -1.015", "H -1.098 1.124 -1.280", "H -1.169 -1.419 -1.467", "H -1.817 -2.828 -1.541", "H 1.242 0.630 -3.185", "H -2.400 -0.294 0.621"], "the products' complex": ["O -1.051 0.694 2.018", "Si -1.705 0.630 0.503", "O -3.065 1.594 0.558", "N -2.271 -0.989 0.301", "Si -2.430 -2.226 1.494", "N 1.654 0.046 2.069", "Si 1.990 -1.560 1.487", "O 1.711 2.024 -0.249", "N 0.392 -0.713 -2.260", "O -1.443 2.859 -2.505", "O 3.050 0.248 -1.821", "O -0.710 1.094 -0.659", "H -0.092 0.425 2.093", "H -2.916 2.549 0.491", "H -2.598 -1.242 -0.632", "H -2.994 -3.430 0.833", "H -1.131 -2.596 2.114", "H -3.335 -1.836 2.610", "H 1.900 0.812 1.432", "H 3.391 -1.758 1.019", "H 1.728 -2.504 2.598", "H 1.088 -1.849 0.349", "H 1.738 2.956 -0.508", "H 0.758 1.724 -0.385", "H 0.190 -1.669 -1.953", "H 1.415 -0.532 -2.189", "H 0.087 -0.602 -3.232", "H -1.205 2.189 -1.801", "H -2.389 2.726 -2.661", "H 3.669 -0.257 -1.273", "H 2.659 0.931 -1.217", "H 2.029 0.263 2.995", "H -0.114 -0.006 -1.620"]}, "run_times": ["search by a learned potential (OrbMol-v2) plus a model of solvation (33 atoms): 1,002 s on 32 vCPUs (AMD EPYC).", "convergence of saddles, with the descents to their ends, by B3LYP-D4 in C-PCM water, in PySCF, 9 runs (33 atoms): 128 to 2,665 s each on 16 vCPUs (AMD EPYC, Intel Xeon).", "relaxation of the lowest candidates by B3LYP-D4 in C-PCM water, in PySCF, 4 runs (33 atoms): 438 to 692 s each on 16 vCPUs (AMD EPYC).", "vibrations by B3LYP-D4 in C-PCM water, in PySCF, 7 runs (33 atoms): 709 to 1,384 s each on 32 vCPUs (AMD EPYC, Intel Xeon).", "def2-TZVPD single points in PySCF, in four functionals in SMD water, and in ωB97M-V also in C-PCM and a vacuum, 11 runs (33 atoms): 640 to 959 s each on 8 vCPUs (AMD EPYC, Intel Xeon).", "search by a learned potential (OrbMol-v2) plus a model of solvation, 3 runs (13 to 17 atoms): 157 to 433 s each on 16 vCPUs (AMD EPYC, Intel Xeon).", "relaxation of the lowest candidates by B3LYP-D4 in C-PCM water, in PySCF (17 atoms): 159 s on 8 vCPUs (Intel Xeon).", "vibrations by B3LYP-D4 in C-PCM water, in PySCF (17 atoms): 153 s on 16 vCPUs (AMD EPYC).", "relaxation of the lowest candidates by B3LYP-D4 in C-PCM water, in PySCF, 4 runs (3 to 16 atoms): 17 to 172 s each on 4 vCPUs (AMD EPYC).", "vibrations by B3LYP-D4 in C-PCM water, in PySCF, 4 runs (3 to 16 atoms): 7 to 272 s each on 4 vCPUs (AMD EPYC).", "search by a learned potential (OrbMol-v2) plus a model of solvation, 2 runs (3 to 7 atoms): 10 to 22 s each on 4 vCPUs (AMD EPYC).", "def2-TZVPD single points in PySCF, in four functionals in SMD water, and in ωB97M-V also in C-PCM and a vacuum, 5 runs (3 to 17 atoms): 18 to 229 s each on 4 vCPUs (AMD EPYC)."]}